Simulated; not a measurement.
{"formula": "Mn2Co2IrPdAl2", "space_group": "P-4m2", "property": "magnetic moments under pressure", "method": {"name": "r²SCAN, from cells of slightly less and more volume with the shape and atoms relaxed, at 0 K", "program": "dft", "known_error": "In our tests of r²SCAN on three strongly magnetic metals, the net moment's fall with pressure was within 12% of the measured one in two of them, but three times too small in YFe₂, and in 29 crystals whose d ln m/d ln V was 1 or more, another meta-GGA found no magnetic order in half, and typically differed by a factor of two in the rest."}, "notes": ["The values leave out spin–orbit coupling.", "The remaining notes are on the crystal's structure and ground state.", "r²SCAN puts the magnetic metals Cr, Fe and Co too low in energy beside many of their compounds, so one that has been made can seem unstable, most of all where that element is among its competing phases.", "r²SCAN can give a metal moments that are too large, or that the real one lacks, and can choose the wrong order."], "structure": {"cell": {"a": 4.19, "c": 5.891}, "sites": [["Mn", "2g", 0, 0.5, 0.2467], ["Co", "1a", 0, 0, 0], ["Co", "1c", 0.5, 0.5, 0.5], ["Ir", "1b", 0.5, 0.5, 0], ["Pd", "1d", 0, 0, 0.5], ["Al", "2g", 0, 0.5, 0.7524]], "relaxed_in": "r²SCAN", "starting_structure": "a calculated one from the Open Quantum Materials Database"}, "values": {"log_moment_slope_with_log_volume": 0.58, "hydrostatic_bulk_modulus_GPa": 180}, "ground_state": {"method": "r²SCAN", "program": "dft", "energy_above_hull_meV_per_atom": 27, "magnetic_order": "ferromagnetic"}, "notes_on_the_results": {"notes": ["With 2% less and more volume (steps of 0.02 in ln V), and the shape and atoms relaxed, in the same magnetic order, the pressure changes by +3.77 and −3.41 GPa, which is a bulk modulus of 180 GPa. Each 1% of volume changes a by 0.33% and c by 0.34%.", "The integral of the spin density's size, which is 1.38 μB per atom, changes by −1.15% when squeezed and by +1.18% when stretched, so d ln m/d ln V is 0.58. The net moment changes by −0.074 and +0.078 μB per formula unit."]}, "run_times": {"this_property": ["r²SCAN relaxation in a fixed cell, 5 runs (8 atoms, 864 k-points, spin-polarised): from 17 s (2 steps) to 31 s (1 step) on 16 vCPUs, summing to 1.7 min."]}}